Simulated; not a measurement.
{"material": "amorphous SiO₂/largely crystalline HfO₂ with an oxide layer of 50% Li and 50% P", "family": "dipole layers between amorphous silica and largely crystalline hafnia", "design": {"dopant": "Li", "codopant": "P", "share": 50}, "added_cations_1e14_per_cm2": {"Li": 3.63, "P": 3.63}, "method": "Learned potentials made this structure. NEP89 quenched the two films, and PET-MAD relaxed them, and then, with every mass set to 25 u, melted the middle of the stack at 5000 K, held it at 3200 K for 4.5 ps, cooled it to 1400 K in 9 ps and then to 100 K, and relaxed it. r²SCAN at 500 eV (PAW, Γ point, dipole correction) then relaxed it for up to 12 steps, towards 0.12 eV/Å. Atoms tagged 0 stayed where the potentials put them, and those tagged 2 moved as one body. The undoped stacks' and crystalline oxides' values were calculated beforehand in the DFT code, with the same PAW files. A threshold shift is the vacuum step of a blank, which is the same stack with a layer of HfO₂, less this stack's. In trials with P alone, no chain of bonds joined the silica to the hafnia in 3 of 16 cells. The shift of such a cell is that of two separate faces with the oxide between them, and not of a bonded gate stack.", "check_against_measurements": "This method missed its check: for six elements, differences between mean shifts were 0.32 V off, where 0.25 was allowed and predicting no change gives 0.44. That supports a large change's direction, and not its size. The other quantities are unchecked. No measured shift was compared for Li. No measured shift was compared for P.", "limits": "There is no silicon channel, gate metal or fixed charge, and the layer was put at the interface by hand. The potentials have no explicit long-range electrostatics. PET-MAD's energies favour large dipoles more than r²SCAN's do, so it probably exaggerates differences between layers. The slab's free faces can set its gap. The melt's height is fixed by an assumed volume for each oxide, which the added thickness mostly repeats.", "note": "This is one small glass. Its step scatters from glass to glass by 0.6 to 1.2 V, depending on the layer, so only the mean of many is a prediction. A state's shares are as the DFT code divides it among the atoms, and another division would give other shares.", "zero_of_the_shifts": "The blank only adds HfO₂ to HfO₂, which should shift nothing, yet its vacuum step lies 0.26 ± 0.05 V from that of the stack with no layer, for an unknown cause. So the zero of these shifts is unsure by about that much, and those from the blank were mostly more negative than the measured ones.", "threshold_shift_of_all_cells_V": {"mean": -0.717, "standard_error": 0.1, "cells": 127, "mean_from_the_stack_with_no_layer": -0.445}, "r2SCAN": {"vacuum_step_hafnia_less_silica_eV": -1.52, "slab_gap_eV": 4.054, "highest_filled_state_shares": {"Si": 0.0, "O": 0.94, "Hf": 0.01, "Li": 0.01, "P": 0.04}, "lowest_empty_state_shares": {"Si": 0.0, "O": 0.39, "Hf": 0.61, "Li": 0.0, "P": 0.0}, "threshold_shift_V": 0.125, "largest_force_left_eV_per_angstrom": 1.056, "dopants": {"Li": {"effective_coordination_number": 3.1, "oxygen_bond_angstrom": 1.924, "share_of_its_oxygens_on_Si": 0.31, "share_of_its_oxygens_on_Hf": 0.38}, "P": {"effective_coordination_number": 3.89, "oxygen_bond_angstrom": 1.546, "share_of_its_oxygens_on_Si": 0.06, "share_of_its_oxygens_on_Hf": 0.69}}, "Si_O_Si_bridges": 47, "oxygens_on_one_Si": 3, "O_O_bonds": 0}, "structure_from_the_learned_potentials": {"cell_angstrom": [10.5, 10.5, 29.0], "elements": "Si O O Si O O O O O O O O O O Si O O O O Si O Si O Si O O O Si O O Si O Si Si O O O O O Si O O Si Si Si Si Si O O O O O O Si Si O O O Si Si Si Si O O O O O O Si Si O O O O Hf O O Hf Hf O O Hf O O O O O Hf Hf O O Hf Hf O O Hf O O O O O Hf O O O Hf Hf Hf O O Hf O O O Hf O O O O O O O O Hf O Hf Hf Hf Hf O O O O O O O O Hf Hf Hf Hf O O O Li Li O P O O Li O O O O O O O O P P Li P O", "tags": "10011111001101001000000010101101100110010001010000011001001111001111100122122122222111111222112121112121222112121222112211221121211122121222111111111111111111111111", "positions_angstrom": [[6.148, 5.229, 9.809], [6.033, 1.217, 6.368], [3.886, 8.082, 8.684], [4.484, 4.6, 12.292], [1.285, 1.426, 12.016], [9.803, 7.162, 11.426], [10.208, 0.497, 9.924], [6.661, 3.706, 9.891], [4.447, 2.524, 8.094], [1.002, 2.716, 5.331], [3.385, 3.312, 12.275], [7.703, 1.886, 11.305], [8.086, 0.843, 8.054], [1.417, 7.791, 9.782], [3.244, 1.565, 8.624], [6.092, 9.52, 7.9], [2.347, 2.928, 17.016], [9.304, 9.105, 8.102], [6.905, 5.936, 6.096], [1.547, 9.244, 5.935], [5.449, 5.414, 8.347], [9.769, 4.477, 8.564], [0.288, 3.91, 7.463], [2.596, 6.413, 6.058], [6.415, 10.364, 12.49], [10.462, 9.365, 5.656], [7.934, 9.937, 10.32], [6.982, 0.121, 7.07], [3.822, 5.814, 13.156], [4.906, 5.268, 10.875], [2.14, 1.703, 5.946], [8.668, 4.396, 11.553], [3.226, 7.349, 13.189], [4.805, 9.402, 8.871], [7.857, 9.764, 6.002], [9.092, 3.168, 9.279], [1.9, 7.182, 12.277], [8.753, 5.523, 7.873], [1.642, 5.239, 5.46], [2.864, 1.845, 11.708], [5.622, 3.816, 6.195], [9.032, 7.354, 6.039], [8.516, 5.862, 6.309], [7.784, 0.314, 11.691], [4.952, 2.414, 6.544], [0.156, 0.324, 11.516], [9.152, 8.893, 6.467], [4.192, 6.049, 6.038], [2.104, 0.169, 5.394], [2.278, 7.878, 5.353], [9.487, 4.816, 5.448], [2.874, 1.969, 10.109], [0.789, 9.373, 11.72], [5.515, 5.344, 6.711], [2.284, 7.912, 8.435], [5.154, 9.563, 10.425], [2.138, 6.531, 7.613], [2.01, 1.713, 7.582], [8.931, 10.361, 9.088], [0.806, 7.817, 11.284], [9.012, 5.86, 10.837], [8.061, 3.246, 10.542], [3.814, 0.082, 8.462], [1.738, 9.137, 7.538], [10.226, 5.404, 9.801], [9.268, 0.288, 12.435], [7.466, 6.185, 10.226], [3.895, 0.664, 12.221], [4.905, 9.872, 11.981], [0.465, 4.179, 5.873], [3.65, 2.209, 5.596], [4.26, 8.54, 12.657], [7.264, 10.094, 23.603], [2.016, 3.083, 23.62], [7.531, 8.602, 19.467], [2.016, 10.088, 23.608], [4.459, 6.58, 23.669], [1.723, 8.423, 19.491], [5.888, 3.084, 22.128], [9.703, 3.087, 23.666], [7.263, 3.091, 23.596], [0.643, 10.089, 22.136], [9.705, 6.591, 23.66], [4.452, 5.24, 16.177], [6.472, 4.022, 17.625], [9.085, 7.5, 19.124], [6.455, 6.659, 19.817], [4.471, 3.27, 17.506], [7.202, 4.875, 19.451], [2.015, 6.591, 23.619], [4.459, 3.078, 23.664], [0.645, 3.09, 22.145], [1.846, 4.662, 19.566], [8.791, 5.009, 18.176], [10.028, 4.838, 21.851], [4.278, 10.025, 17.932], [2.052, 8.336, 21.656], [0.733, 10.094, 20.076], [5.97, 10.04, 19.879], [3.63, 4.478, 18.906], [7.3, 8.338, 21.651], [6.171, 4.51, 15.115], [10.026, 8.34, 21.845], [0.948, 6.492, 19.994], [2.055, 4.841, 21.663], [8.558, 8.339, 23.233], [3.308, 1.331, 23.241], [6.832, 1.358, 19.457], [1.612, 4.605, 15.291], [7.302, 4.846, 21.647], [10.131, 1.215, 19.534], [4.459, 10.081, 23.667], [4.66, 8.225, 17.193], [9.705, 10.089, 23.659], [8.555, 1.338, 23.23], [7.299, 1.339, 21.645], [0.423, 8.858, 17.747], [2.009, 7.027, 17.832], [10.027, 1.342, 21.846], [4.772, 1.332, 21.845], [4.898, 1.5, 18.378], [7.956, 0.049, 15.299], [4.777, 4.835, 21.854], [3.308, 8.33, 23.242], [6.14, 3.197, 20.065], [3.466, 6.937, 16.48], [8.555, 4.838, 23.233], [10.24, 6.672, 17.786], [5.889, 10.084, 22.134], [0.766, 3.009, 19.994], [8.581, 2.576, 19.186], [7.333, 9.28, 17.509], [2.052, 1.343, 21.657], [4.775, 8.332, 21.851], [8.516, 10.464, 19.685], [7.265, 6.59, 23.612], [0.486, 10.054, 15.489], [0.646, 6.589, 22.142], [5.894, 6.585, 22.139], [3.311, 4.832, 23.247], [8.461, 3.209, 17.138], [3.465, 9.137, 19.467], [7.812, 3.424, 15.308], [5.615, 0.034, 16.228], [5.486, 1.297, 14.809], [3.322, 4.057, 14.803], [9.443, 6.845, 16.063], [0.866, 10.118, 16.911], [0.213, 0.826, 17.679], [2.924, 7.644, 14.73], [9.68, 3.953, 14.354], [9.277, 5.62, 13.9], [0.854, 4.781, 17.72], [7.459, 1.279, 17.395], [5.725, 4.134, 13.197], [7.181, 6.251, 15.135], [4.872, 2.874, 15.563], [10.344, 3.124, 16.252], [8.586, 8.066, 14.033], [7.131, 10.456, 16.52], [8.625, 6.728, 14.676], [9.386, 9.676, 14.473], [1.21, 3.819, 16.506], [2.421, 10.248, 17.152]]}, "structure_after_r2SCAN": {"cell_angstrom": [10.5, 10.5, 29.0], "elements": "Si O O Si O O O O O O O O O O Si O O O O Si O Si O Si O O O Si O O Si O Si Si O O O O O Si O O Si Si Si Si Si O O O O O O Si Si O O O Si Si Si Si O O O O O O Si Si O O O O Hf O O Hf Hf O O Hf O O O O O Hf Hf O O Hf Hf O O Hf O O O O O Hf O O O Hf Hf Hf O O Hf O O O Hf O O O O O O O O Hf O Hf Hf Hf Hf O O O O O O O O Hf Hf Hf Hf O O O Li Li O P O O Li O O O O O O O O P P Li P O", "tags": "10011111001101001000000010101101100110010001010000011001001111001111100122122122222111111222112121112121222112121222112211221121211122121222111111111111111111111111", "positions_angstrom": [[6.102, 5.166, 9.824], [6.033, 1.217, 6.368], [3.886, 8.082, 8.684], [4.43, 4.539, 12.246], [1.265, 1.37, 12.015], [9.775, 7.177, 11.336], [10.191, 0.474, 9.931], [6.563, 3.625, 9.844], [4.447, 2.524, 8.094], [1.002, 2.716, 5.331], [3.32, 3.272, 12.284], [7.597, 1.722, 11.104], [8.086, 0.843, 8.054], [1.331, 7.833, 9.698], [3.244, 1.565, 8.624], [6.092, 9.52, 7.9], [1.973, 3.272, 16.676], [9.304, 9.105, 8.102], [6.905, 5.936, 6.096], [1.547, 9.244, 5.935], [5.449, 5.414, 8.347], [9.769, 4.477, 8.564], [0.288, 3.91, 7.463], [2.596, 6.413, 6.058], [6.401, 10.286, 12.474], [10.462, 9.365, 5.656], [7.954, 9.799, 10.298], [6.982, 0.121, 7.07], [3.797, 5.758, 13.192], [4.796, 5.22, 10.829], [2.14, 1.703, 5.946], [8.616, 4.086, 11.514], [3.165, 7.308, 13.013], [4.805, 9.402, 8.871], [7.857, 9.764, 6.002], [9.006, 3.117, 9.114], [1.924, 7.038, 12.026], [8.753, 5.523, 7.873], [1.642, 5.239, 5.46], [2.827, 1.789, 11.717], [5.622, 3.816, 6.195], [9.032, 7.354, 6.039], [8.516, 5.862, 6.309], [7.749, 0.2, 11.641], [4.952, 2.414, 6.544], [0.126, 0.279, 11.522], [9.152, 8.893, 6.467], [4.192, 6.049, 6.038], [2.104, 0.169, 5.394], [2.278, 7.878, 5.353], [9.487, 4.816, 5.448], [2.881, 1.919, 10.124], [0.775, 9.327, 11.734], [5.515, 5.344, 6.711], [2.284, 7.912, 8.435], [5.141, 9.604, 10.413], [2.138, 6.531, 7.613], [2.01, 1.713, 7.582], [8.92, 10.336, 9.087], [0.755, 7.794, 11.194], [8.934, 5.747, 11.086], [7.985, 3.086, 10.369], [3.814, 0.082, 8.462], [1.738, 9.137, 7.538], [10.111, 5.268, 9.935], [9.221, 0.289, 12.402], [7.404, 6.046, 10.392], [3.886, 0.64, 12.289], [4.898, 9.842, 11.976], [0.465, 4.179, 5.873], [3.65, 2.209, 5.596], [4.257, 8.456, 12.543], [6.793, 10.349, 23.352], [1.545, 3.338, 23.369], [7.11, 8.854, 19.207], [1.545, 10.342, 23.357], [3.988, 6.835, 23.418], [1.058, 8.66, 19.171], [5.417, 3.338, 21.878], [9.232, 3.342, 23.415], [6.792, 3.345, 23.346], [0.172, 10.343, 21.886], [9.234, 6.845, 23.409], [4.083, 5.542, 16.154], [6.062, 4.265, 17.324], [8.74, 7.932, 18.545], [6.165, 6.885, 19.5], [4.037, 3.552, 17.332], [6.814, 5.032, 19.147], [1.544, 6.845, 23.368], [3.988, 3.333, 23.413], [0.174, 3.344, 21.894], [1.341, 4.94, 19.356], [8.356, 5.282, 17.78], [9.557, 5.093, 21.6], [3.824, 10.265, 17.711], [1.581, 8.59, 21.406], [0.183, 10.37, 19.824], [5.473, 10.27, 19.624], [3.123, 4.741, 18.705], [6.829, 8.592, 21.401], [5.728, 4.819, 15.038], [9.556, 8.594, 21.594], [0.437, 6.737, 19.788], [1.584, 5.095, 21.413], [8.087, 8.593, 22.983], [2.837, 1.585, 22.991], [6.354, 1.61, 19.186], [1.325, 5.238, 15.29], [6.831, 5.1, 21.397], [9.645, 1.518, 19.319], [3.988, 10.335, 23.416], [4.019, 8.51, 16.864], [9.234, 10.343, 23.409], [8.084, 1.593, 22.98], [6.828, 1.594, 21.394], [0.141, 9.362, 17.34], [1.319, 7.232, 17.517], [9.556, 1.596, 21.596], [4.301, 1.586, 21.594], [4.491, 1.754, 18.122], [7.648, 0.203, 15.148], [4.306, 5.089, 21.603], [2.836, 8.585, 22.991], [5.645, 3.456, 19.788], [2.887, 7.096, 16.258], [8.084, 5.093, 22.983], [9.726, 6.82, 17.265], [5.418, 10.339, 21.883], [0.274, 3.272, 19.776], [8.086, 2.929, 18.947], [6.727, 9.557, 17.303], [1.581, 1.598, 21.406], [4.304, 8.587, 21.6], [8.027, 10.75, 19.429], [6.794, 6.844, 23.362], [0.192, 10.696, 15.174], [0.175, 6.844, 21.891], [5.423, 6.839, 21.888], [2.84, 5.086, 22.996], [8.196, 3.383, 16.806], [2.819, 9.332, 19.105], [7.416, 3.758, 15.082], [5.186, 0.349, 15.9], [4.619, 1.56, 14.576], [2.9, 4.328, 14.687], [9.143, 6.776, 15.396], [0.54, 10.676, 16.614], [-0.244, 1.311, 17.438], [2.636, 7.753, 14.448], [8.012, 4.075, 13.203], [8.471, 5.901, 13.006], [0.332, 4.958, 17.56], [7.049, 1.55, 17.131], [5.722, 4.123, 13.095], [6.748, 6.57, 14.677], [4.366, 3.218, 15.343], [10.021, 3.464, 15.868], [8.294, 8.398, 13.684], [6.679, 10.723, 16.262], [8.157, 6.976, 14.114], [9.133, 9.96, 14.331], [0.82, 4.186, 16.266], [2.076, 10.899, 16.88]]}, "run_times": ["melt and quench of 2 cells with the learned potential PET-MAD, 64 runs (164 atoms): 2,331 to 5,961 s each on 4 vCPUs (AMD EPYC, Intel Xeon).", "r²SCAN relaxation, 128 runs (164 atoms): 110 to 1,378 s each on 16 vCPUs (AMD EPYC, Intel Xeon).", "HSE06 single point, 4 runs (164 atoms): 411 to 694 s each on 16 vCPUs (AMD EPYC, Intel Xeon)."]}